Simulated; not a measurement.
{"formula": "Sc4MgHf2", "space_group": "R-3m", "property": "relaxed structure and formation energy", "method": {"name": "r²SCAN", "program": "dft", "known_error": "On alloys and other crystals with few anions or none in our tests, it missed measured formation enthalpies by 0.05 eV per atom and volumes by 1.5% on average. Its competing phases and elements may have used any of our builds. Put on one zero, their energies agreed within 0.13 meV per atom in nine of ten, but about one magnetic run in fifty ended in another state."}, "notes": ["A learned potential took the relaxation's first steps, and DFT finished it. No distortion of lower symmetry was looked for, except any that an order of spins or orbitals brings, so the crystal may be unstable against one.", "The values with spin–orbit coupling rest on a further run, with no atom moved and the spins started along c. All the others leave it out.", "The hull is built from a list of measured and predicted phases of these elements, in the same method. Most of those were relaxed by a learned potential and then loosely by DFT, which in a few left the potential's cell as it was.", "In our tests the cohesive energies of 22 transition metals missed by 0.4 eV per atom on average, and a compound carries its elements' errors in proportion.", "The states at the Fermi level are averaged over about 0.1 eV.", "A label such as Sc1 counts that element's sites, in the structure's order.", "The formation energy is relative to hcp Sc (ferromagnetic in r²SCAN, unlike the real metal; the moments lower that metal by about 40 meV per Sc atom), hcp Mg and hcp Hf.", "Our list of phases has no other structure of this formula, so none was compared.", "r²SCAN can give a metal moments that are too large, or that the real one lacks, and can choose the wrong order."], "caution": "Some of these results are doubtful; see the notes after them.", "structure": {"cell": {"a": 3.242, "c": 54.966}, "sites": [["Sc", "6c", 0, 0, 0.0971], ["Sc", "6c", 0, 0, 0.382], ["Mg", "3a", 0, 0, 0], ["Hf", "6c", 0, 0, 0.1888]], "relaxed_in": "r²SCAN", "before_relaxation": {"source": "a calculated one from the Alexandria database", "space_group": "R-3m", "cell": {"a": 3.236, "c": 54.837}, "sites": [["Sc", "6c", 0, 0, 0.0971], ["Sc", "6c", 0, 0, 0.3819], ["Mg", "3a", 0, 0, 0], ["Hf", "6c", 0, 0, 0.189]]}}, "values": {"formation_energy_eV_per_atom": 0.029, "energy_above_hull_meV_per_atom": 43, "cohesive_energy_eV_per_atom": 4.33, "band_gap_eV": 0.0, "states_at_fermi_level_per_eV_per_atom": 0.72, "unenhanced_sommerfeld_coefficient_mJ_per_K2_per_mol_of_atoms": 1.7, "density_g_per_cm3": 5.59, "volume_Å3_per_atom": 23.83, "magnetic_order": "antiferromagnetic", "kind_of_order_is_decided_in_this_method": false, "net_moment_μB_per_formula_unit": 0.0, "formation_energy_with_spin_orbit_eV_per_atom": 0.028, "band_gap_with_spin_orbit_eV": 0.0, "states_at_fermi_level_with_spin_orbit_per_eV_per_atom": 0.73, "dimensions_of_bonding": 3, "is_polar": false, "nearest_neighbours_Å": {"Hf–Hf": 3.07, "Sc–Hf": 3.21, "Mg–Mg": 3.24, "Sc–Sc": 3.24}, "neighbours": {"Sc1": "3 Hf at 3.21 Å and 9 Sc (6 at 3.24 and 3 at 3.25 Å) [cuboctahedron]", "Sc2": "9 Sc (6 at 3.24 and 3 at 3.25 Å) and 3 Mg at 3.27 Å [anticuboctahedron]", "Mg": "6 Mg at 3.24 Å and 6 Sc at 3.27 Å [cuboctahedron]", "Hf": "9 Hf (3 at 3.07 and 6 at 3.24 Å) and 3 Sc at 3.21 Å [anticuboctahedron]"}, "lowest_mixture_of_other_formulas": [{"formula": "ScHf5", "space_group": "P-62m", "share_of_atoms": 0.343, "formation_energy_eV_per_atom": -0.006, "structure_is_from": "the Materials Project"}, {"formula": "Sc4Mg3", "space_group": "I4/mmm", "share_of_atoms": 0.333, "formation_energy_eV_per_atom": -0.036, "structure_is_from": "Alexandria"}, {"formula": "Sc", "share_of_atoms": 0.324}], "energy_above_that_mixture_meV_per_atom": 43}, "notes_on_the_results": {"notes": ["The magnetic order is undecided, since the lowest states are too close to rank with confidence."]}, "run_times": {"relaxation_and_ground_state": ["The learned potential PET-MAD, first guess at the structure, which DFT may not use (7 atoms): 15 s on 4 vCPUs (AMD EPYC).", "r²SCAN single point, 11 runs (7 atoms): from 11 s (361 k-points, light settings) to 1.7 min (578 k-points, spin-polarised) on 4 vCPUs, summing to 6.6 min.", "r²SCAN single point, 10 runs (spin-polarised): from 18 s (14 atoms, 169 k-points, light settings) to 5.4 min (28 atoms, 400 k-points, light settings) on 16 vCPUs, summing to 12 min.", "r²SCAN relaxation, 2 runs (7 atoms, spin-polarised): 19 s (289 k-points, 6 steps) and 30 s (578 k-points, 5 steps) on 16 vCPUs (AMD EPYC).", "r²SCAN single point (14 atoms, 200 k-points, spin-polarised, light settings): 2.4 min on 16 vCPUs (AMD EPYC).", "r²SCAN single point with band energies (14 atoms, 289 k-points, bands at 88 k-points, spin-polarised): 40 s on 16 vCPUs (AMD EPYC).", "r²SCAN single point with density of states (14 atoms, 100 k-points, 800-point k-mesh for the density of states, spin-polarised): 26 s on 16 vCPUs (AMD EPYC).", "r²SCAN+SOC single point with density of states (14 atoms, 100 k-points, 800-point k-mesh for the density of states): 95 s on 16 vCPUs (AMD EPYC).", "Together these used 5.3 vCPU-hours."]}}